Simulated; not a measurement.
{"material": "RuB₂ on β-Ga₂O₃(100)", "family": "contacts to zinc oxide and gallium oxide", "design": {"semiconductor": "beta-Ga2O3", "face": "(100)", "contact": "RuB2"}, "name": "RuB₂ on β-Ga₂O₃(100)", "semiconductor": "beta-Ga2O3", "semiconductor_face": "(100)", "contact": "RuB2", "contact_structure": "relaxed from COD 1510818", "contact_space_group": "Pmmn", "spin": "none, so any magnetic order is left out", "terminating_element": null, "segregated_element": null, "method": "Periodic cells of alternating semiconductor and contact, each with two interfaces and its own orientation of the contact, which takes the strain. The learned potential PET-MAD chose each cell's endings and arrangement. The DFT code then relaxed all but the semiconductor's middle in r²SCAN (PAW, 480 eV). A barrier joins r²SCAN's Fermi level to the bulk's HSE06 band edges through the electrostatic potential in that middle. It and the interface energy are means of the cell's two interfaces. The interface energy is against the bulk semiconductor and the strained contact, whose strain energy is the learned potential's, at the chemical potentials given, which are in the middle of any range that is left free, and against the pure element for any added atoms. That with no reservoir has each cell at the potentials that favour it least, of those that the two crystals allow. A relaxation has settled once its forces are under 0.12 eV/Å and the next step promises under 0.03 eV, or once they are under 0.35 eV/Å and two steps have gained under 0.03 eV.", "check_against_measurements": {"summary": "This method failed its comparison with measurements on such contacts. Against published electron barriers of 28 contacts on ZnO and β-Ga₂O₃, it was 0.57 eV off (root mean square), and 0.28 eV too low on average. The difference between two contacts was 0.75 eV off, which is worse than the 0.25 eV of predicting none, as it makes barriers vary with the metal far more than measured ones do. Compounds and interface energies are unchecked. That comparison came before the search was made to favour stoichiometric faces, and a rerun of most of its cases was still worse than predicting none. The calculated gaps of ZnO and β-Ga₂O₃ are only 2.50 and 4.19 eV, against a measured 3.35 (as quoted in Allen's thesis, University of Canterbury, 2008) and 4.88 (as quoted by Mock et al., Physical Review B 96, 245205, 2017), so hole barriers are probably too low. So these values are this method's, and aren't known to be a real contact's.", "properties": {}}, "notes": ["every interface is clean and at 0 K; the search lets the outer 3 to 4 Å of each crystal mix, which for a reactive metal can take up most or all of the contact, as that may be only 11 Å thick", "the search is short and can miss the lowest arrangement, and the barriers have no image lowering or band bending", "the k-mesh is shifted to leave out the zone's centre, so states at a band's very edge aren't sampled; a negative barrier means that the Fermi level lies in the band, and its size is rough", "in choosing the cells, any more or less O than a stoichiometric face has was priced at whichever end of the semiconductor's range of chemical potentials favours it least"], "caution": "Some of these results are doubtful; see the notes after them.", "electron_barrier_eV": 0.23, "hole_barrier_eV": 3.96, "hse06_band_gap_eV": 4.19, "interface_energy_J_per_m2": 1.28, "interface_energy_with_no_reservoir_J_per_m2": 2.14, "values_are": "means over the cells", "cells_without_a_result": 0, "barrier_standard_error_eV": 0.22, "barrier_standard_error_is": "from these cells' scatter", "chemical_potentials_against_the_elements_eV": {"Ga": -2.61, "O": -1.74, "Ru": -0.47, "B": -0.23}, "cells": [{"contact_face": "(011)", "contact_strains_percent": [1.2, -1.2], "area_angstrom2": 35.3, "formula": "B39Ga35O54Ru20", "electron_barrier_eV": 0.02, "hole_barrier_eV": 4.17, "interface_energy_J_per_m2": 1.38, "rough_electron_barriers_at_the_semiconductors_upper_and_lower_faces_from_the_field_in_its_middle_eV": [-0.14, 0.17], "k_mesh": [6, 4, 1], "largest_force_eV_per_angstrom": 0.104, "relaxation_settled": true, "thickest_mixed_layer_angstrom": 0.7, "contact_atoms": 59, "contact_atoms_over_3.6_angstrom_from_the_semiconductors": 39, "structure_from_the_learned_potential": {"lattice_angstrom": [[0.0, 5.808, 0.0], [-6.077, 0.0, 0.0], [2.723, -2.821, 42.528]], "species": ["B", "B", "B", "B", "Ru", "Ru", "B", "B", "Ru", "Ru", "B", "B", "B", "B", "O", "O", "Ga", "Ga", "O", "O", "O", "O", "O", "Ga", "O", "Ga", "Ga", "Ga", "O", "O", "O", "O", "Ga", "Ga", "Ga", "Ga", "O", "O", "O", "O", "O", "O", "O", "O", "Ga", "Ga", "Ga", "Ga", "O", "O", "O", "O", "Ga", "Ga", "Ga", "Ga", "O", "O", "O", "O", "O", "O", "O", "O", "Ga", "Ga", "Ga", "Ga", "O", "O", "O", "O", "Ga", "Ga", "Ga", "Ga", "O", "O", "O", "O", "O", "O", "O", "O", "Ga", "Ga", "Ga", "Ga", "O", "O", "O", "O", "Ga", "Ga", "Ga", "O", "Ga", "O", "O", "O", "B", "O", "O", "Ga", "B", "B", "Ru", "Ru", "B", "Ru", "Ru", "B", "B", "B", "B", "B", "B", "B", "Ru", "Ru", "Ru", "Ru", "B", "B", "B", "B", "B", "B", "B", "B", "Ru", "Ru", "Ru", "Ru", "B", "B", "B", "B", "B", "B", "B", "B", "Ru", "Ru", "Ru", "Ru", "B", "B"], "cartesian_positions_angstrom": [[-5.132, 1.397, -17.406], [-5.143, 4.297, -17.37], [-4.036, 5.746, -16.916], [-4.032, 2.852, -16.917], [-1.968, 5.745, -15.993], [-1.971, 2.835, -15.984], [-0.422, 1.395, -15.97], [-0.44, 4.28, -15.881], [-4.43, 1.397, -15.412], [-4.454, 4.295, -15.368], [-0.055, 5.73, -14.756], [-0.043, 2.843, -14.696], [-3.098, 5.605, -14.236], [-3.149, 2.967, -14.207], [-0.193, 0.045, -13.316], [-0.206, 2.673, -13.268], [-4.707, 1.24, -13.016], [-1.54, 1.33, -12.918], [-2.947, 0.028, -12.895], [-2.885, 2.778, -12.87], [-4.661, 1.587, -11.151], [-1.454, 1.624, -11.026], [-4.586, 4.233, -10.988], [-3.023, 3.136, -10.895], [-1.476, 4.249, -10.904], [-0.002, 3.049, -10.783], [-4.567, 0.032, -10.045], [-1.506, 0.042, -9.982], [-3.057, 0.092, -9.039], [-6.055, 0.085, -9.001], [-3.051, 2.873, -8.98], [-6.065, 2.867, -8.904], [-1.536, 2.92, -7.884], [-4.54, 2.921, -7.859], [-3.042, 5.759, -7.041], [-6.073, 5.747, -7.038], [-1.528, 4.55, -7.069], [-4.548, 4.543, -7.034], [-1.528, 1.344, -6.914], [-4.547, 1.341, -6.899], [-3.034, 0.149, -5.075], [-0.004, 0.147, -5.082], [-3.038, 2.77, -4.931], [0.0, 2.77, -4.931], [-1.519, 1.561, -4.864], [-4.557, 1.561, -4.864], [-3.038, 4.38, -4.054], [0.0, 4.38, -4.054], [-1.519, 4.423, -3.02], [-4.557, 4.423, -3.02], [-1.519, 1.426, -2.931], [-4.557, 1.426, -2.931], [0.0, 1.469, -1.897], [-3.038, 1.469, -1.897], [-1.519, 4.288, -1.087], [-4.557, 4.288, -1.087], [0.0, 3.079, -1.02], [-3.038, 3.079, -1.02], [0.0, 5.69, -0.913], [-3.038, 5.69, -0.913], [-1.519, 4.504, 0.913], [-4.557, 4.504, 0.913], [-1.519, 1.308, 1.02], [-4.557, 1.308, 1.02], [0.0, 0.099, 1.087], [-3.038, 0.099, 1.087], [-1.519, 2.918, 1.897], [-4.557, 2.918, 1.897], [0.0, 2.961, 2.931], [-3.038, 2.961, 2.931], [0.0, 5.772, 3.02], [-3.038, 5.772, 3.02], [-4.557, 0.006, 4.054], [-1.519, 0.006, 4.054], [0.0, 2.826, 4.864], [-3.038, 2.826, 4.864], [-4.557, 1.616, 4.931], [-1.519, 1.616, 4.931], [-4.55, 4.24, 5.097], [-1.525, 4.238, 5.085], [-0.016, 3.042, 6.907], [-3.018, 3.04, 6.93], [-0.015, 5.641, 7.036], [-3.024, 5.628, 7.108], [-4.566, 4.441, 7.048], [-1.514, 4.424, 7.053], [-0.016, 1.456, 7.842], [-2.998, 1.464, 7.882], [-4.563, 1.522, 8.873], [-1.488, 1.509, 9.001], [-4.602, 4.285, 9.009], [-1.5, 4.297, 9.085], [-3.075, 4.384, 9.987], [-6.068, 4.268, 10.107], [-4.556, 1.375, 10.723], [-3.1, 0.187, 10.88], [-1.451, 1.131, 10.881], [-5.977, 0.082, 11.036], [-3.22, 2.861, 11.088], [-5.959, 2.707, 11.18], [-2.712, 2.988, 12.454], [-1.906, 4.171, 12.608], [-1.887, 1.758, 12.656], [-5.711, 3.052, 13.132], [-2.083, 4.39, 14.028], [-2.099, 1.484, 14.087], [-3.713, 2.932, 14.513], [-3.732, 0.028, 14.524], [-1.672, 0.03, 15.067], [-0.153, 4.399, 15.201], [-0.146, 1.481, 15.208], [-1.705, 2.937, 15.246], [-4.185, 4.38, 16.015], [-4.184, 1.489, 16.015], [-3.092, 0.029, 16.488], [-3.106, 2.934, 16.541], [-5.566, 1.481, 17.2], [-5.562, 4.385, 17.207], [-1.089, 2.934, 17.504], [-1.1, 0.026, 17.5], [-3.585, 4.394, 18.098], [-3.586, 1.475, 18.099], [-5.188, 2.934, 18.365], [-5.191, 0.031, 18.36], [-1.561, 4.387, 19.068], [-1.561, 1.479, 19.066], [-0.496, 2.932, 19.562], [-0.499, 0.027, 19.557], [-2.934, 4.383, 20.269], [-2.933, 1.477, 20.268], [-4.53, 2.929, 20.536], [-4.534, 0.025, 20.538], [-0.97, 4.386, 21.141], [-0.968, 1.481, 21.138], [-2.568, 2.931, 21.4], [-2.57, 0.029, 21.401], [-5.005, 4.381, 22.118], [-5.003, 1.477, 22.119], [-3.942, 2.927, 22.611], [-3.942, 0.025, 22.611], [-0.309, 4.381, 23.315], [-0.307, 1.476, 23.313], [-1.913, 2.924, 23.557], [-1.912, 0.033, 23.557], [-4.404, 4.38, 24.18], [-4.405, 1.474, 24.185], [-6.0, 2.927, 24.474], [-5.997, 0.026, 24.48]]}, "structure_relaxed_in_r2scan": {"lattice_angstrom": [[0.0, 5.808, 0.0], [-6.077, 0.0, 0.0], [2.851, -2.827, 42.426]], "species": ["B", "B", "B", "B", "Ru", "Ru", "B", "B", "Ru", "Ru", "B", "B", "B", "B", "O", "O", "Ga", "Ga", "O", "O", "O", "O", "O", "Ga", "O", "Ga", "Ga", "Ga", "O", "O", "O", "O", "Ga", "Ga", "Ga", "Ga", "O", "O", "O", "O", "O", "O", "O", "O", "Ga", "Ga", "Ga", "Ga", "O", "O", "O", "O", "Ga", "Ga", "Ga", "Ga", "O", "O", "O", "O", "O", "O", "O", "O", "Ga", "Ga", "Ga", "Ga", "O", "O", "O", "O", "Ga", "Ga", "Ga", "Ga", "O", "O", "O", "O", "O", "O", "O", "O", "Ga", "Ga", "Ga", "Ga", "O", "O", "O", "O", "Ga", "Ga", "Ga", "O", "Ga", "O", "O", "O", "B", "O", "O", "Ga", "B", "B", "Ru", "Ru", "B", "Ru", "Ru", "B", "B", "B", "B", "B", "B", "B", "Ru", "Ru", "Ru", "Ru", "B", "B", "B", "B", "B", "B", "B", "B", "Ru", "Ru", "Ru", "Ru", "B", "B", "B", "B", "B", "B", "B", "B", "Ru", "Ru", "Ru", "Ru", "B", "B"], "cartesian_positions_angstrom": [[-5.175, 1.403, -17.304], [-5.208, 4.305, -17.293], [-4.075, 5.766, -16.835], [-4.063, 2.849, -16.838], [-1.973, 5.741, -15.928], [-1.976, 2.85, -15.908], [-0.451, 1.41, -15.749], [-0.442, 4.283, -15.674], [-4.436, 1.414, -15.308], [-4.43, 4.289, -15.283], [-0.039, 5.73, -14.655], [-0.003, 2.876, -14.557], [-3.137, 5.459, -14.113], [-3.222, 3.07, -14.084], [-0.192, 0.037, -13.192], [-0.172, 2.675, -13.074], [-4.71, 1.184, -12.96], [-1.558, 1.325, -12.916], [-2.918, 0.004, -12.794], [-2.834, 2.792, -12.781], [-4.627, 1.575, -11.089], [-1.467, 1.623, -10.967], [-4.576, 4.222, -10.913], [-3.015, 3.121, -10.879], [-1.481, 4.245, -10.818], [-0.009, 3.048, -10.894], [-4.563, 0.026, -10.017], [-1.502, 0.053, -9.971], [-3.05, 0.081, -8.988], [-6.053, 0.083, -8.957], [-3.047, 2.874, -8.937], [-6.059, 2.877, -8.918], [-1.514, 2.923, -7.905], [-4.553, 2.922, -7.875], [-3.038, 5.748, -7.044], [-6.071, 5.741, -7.036], [-1.521, 4.534, -7.007], [-4.549, 4.529, -6.978], [-1.522, 1.346, -6.88], [-4.55, 1.343, -6.864], [-3.033, 0.157, -5.038], [-0.002, 0.157, -5.04], [-3.038, 2.77, -4.931], [0.0, 2.77, -4.931], [-1.519, 1.561, -4.864], [-4.557, 1.561, -4.864], [-3.038, 4.38, -4.054], [0.0, 4.38, -4.054], [-1.519, 4.423, -3.02], [-4.557, 4.423, -3.02], [-1.519, 1.426, -2.931], [-4.557, 1.426, -2.931], [0.0, 1.469, -1.897], [-3.038, 1.469, -1.897], [-1.519, 4.288, -1.087], [-4.557, 4.288, -1.087], [0.0, 3.079, -1.02], [-3.038, 3.079, -1.02], [0.0, 5.69, -0.913], [-3.038, 5.69, -0.913], [-1.519, 4.504, 0.913], [-4.557, 4.504, 0.913], [-1.519, 1.308, 1.02], [-4.557, 1.308, 1.02], [0.0, 0.099, 1.087], [-3.038, 0.099, 1.087], [-1.519, 2.918, 1.897], [-4.557, 2.918, 1.897], [0.0, 2.961, 2.931], [-3.038, 2.961, 2.931], [0.0, 5.772, 3.02], [-3.038, 5.772, 3.02], [-4.557, 0.006, 4.054], [-1.519, 0.006, 4.054], [0.0, 2.826, 4.864], [-3.038, 2.826, 4.864], [-4.557, 1.616, 4.931], [-1.519, 1.616, 4.931], [-4.563, 4.23, 5.054], [-1.535, 4.228, 5.042], [-0.032, 3.042, 6.864], [-3.039, 3.037, 6.881], [-0.037, 5.646, 6.972], [-3.052, 5.641, 7.02], [-4.586, 4.443, 7.05], [-1.54, 4.428, 7.057], [-0.049, 1.451, 7.828], [-3.032, 1.456, 7.871], [-4.596, 1.525, 8.825], [-1.524, 1.502, 8.944], [-4.627, 4.29, 8.974], [-1.551, 4.296, 9.028], [-3.107, 4.388, 10.004], [-6.114, 4.268, 10.078], [-4.607, 1.402, 10.703], [-3.137, 0.225, 10.787], [-1.485, 1.187, 10.887], [-6.028, 0.101, 10.926], [-3.284, 2.858, 11.052], [-6.05, 2.694, 11.098], [-2.802, 2.994, 12.472], [-1.976, 4.17, 12.554], [-1.978, 1.748, 12.624], [-5.735, 3.013, 13.182], [-2.081, 4.379, 14.002], [-2.093, 1.484, 14.088], [-3.721, 2.937, 14.526], [-3.757, 0.012, 14.539], [-1.664, 0.02, 14.987], [-0.125, 4.402, 15.221], [-0.119, 1.46, 15.232], [-1.687, 2.93, 15.195], [-4.156, 4.372, 16.039], [-4.157, 1.484, 16.037], [-3.021, 0.023, 16.476], [-3.056, 2.927, 16.546], [-5.503, 1.467, 17.227], [-5.505, 4.388, 17.228], [-1.036, 2.923, 17.473], [-1.041, 0.029, 17.489], [-3.53, 4.383, 18.117], [-3.529, 1.471, 18.119], [-5.126, 2.927, 18.354], [-5.124, 0.024, 18.357], [-1.502, 4.383, 19.048], [-1.504, 1.473, 19.052], [-0.444, 2.928, 19.549], [-0.444, 0.024, 19.553], [-2.875, 4.383, 20.266], [-2.877, 1.474, 20.267], [-4.472, 2.929, 20.525], [-4.477, 0.024, 20.532], [-0.907, 4.38, 21.126], [-0.908, 1.477, 21.126], [-2.505, 2.929, 21.39], [-2.505, 0.024, 21.391], [-4.943, 4.38, 22.108], [-4.944, 1.477, 22.104], [-3.873, 2.93, 22.604], [-3.869, 0.024, 22.604], [-0.251, 4.381, 23.314], [-0.257, 1.477, 23.314], [-1.855, 2.93, 23.523], [-1.85, 0.024, 23.526], [-4.329, 4.383, 24.173], [-4.334, 1.474, 24.152], [-5.938, 2.923, 24.449], [-5.931, 0.03, 24.453]]}}, {"contact_face": "(001)", "contact_strains_percent": [1.2, -1.8], "area_angstrom2": 52.9, "formula": "B44Ga49O77Ru24", "electron_barrier_eV": 0.45, "hole_barrier_eV": 3.74, "interface_energy_J_per_m2": 1.18, "rough_electron_barriers_at_the_semiconductors_upper_and_lower_faces_from_the_field_in_its_middle_eV": [0.78, 0.12], "k_mesh": [6, 4, 1], "largest_force_eV_per_angstrom": 0.101, "relaxation_settled": true, "thickest_mixed_layer_angstrom": 0.6, "contact_atoms": 68, "contact_atoms_over_3.6_angstrom_from_the_semiconductors": 40, "structure_from_the_learned_potential": {"lattice_angstrom": [[0.0, 5.808, 0.0], [-9.115, 0.0, 0.0], [-0.581, 0.135, 37.861]], "species": ["B", "B", "B", "B", "B", "B", "B", "B", "Ru", "Ru", "Ru", "Ru", "Ru", "Ru", "Ru", "Ru", "B", "B", "Ga", "B", "B", "Ga", "O", "Ga", "O", "O", "O", "O", "O", "O", "O", "Ga", "O", "Ga", "O", "O", "Ga", "Ga", "Ga", "Ga", "O", "O", "O", "O", "O", "O", "Ga", "Ga", "Ga", "Ga", "Ga", "Ga", "O", "O", "O", "O", "O", "O", "O", "O", "O", "O", "O", "O", "Ga", "Ga", "Ga", "Ga", "Ga", "Ga", "O", "O", "O", "O", "O", "O", "Ga", "Ga", "Ga", "Ga", "Ga", "Ga", "O", "O", "O", "O", "O", "O", "O", "O", "O", "O", "O", "O", "Ga", "Ga", "Ga", "Ga", "Ga", "Ga", "O", "O", "O", "O", "O", "O", "Ga", "Ga", "Ga", "Ga", "Ga", "Ga", "O", "O", "O", "O", "O", "O", "O", "O", "O", "O", "O", "Ga", "O", "Ga", "Ga", "Ga", "Ga", "Ga", "O", "O", "O", "O", "O", "O", "Ga", "Ga", "Ga", "Ga", "O", "O", "O", "O", "O", "O", "B", "B", "B", "B", "B", "B", "B", "B", "Ru", "Ru", "Ru", "Ru", "Ru", "Ru", "Ru", "Ru", "B", "B", "B", "B", "B", "B", "B", "B", "B", "B", "B", "B", "B", "B", "B", "B", "Ru", "Ru", "Ru", "Ru", "Ru", "Ru", "Ru", "Ru", "B", "B", "B", "B", "B", "B", "B", "B"], "cartesian_positions_angstrom": [[-1.546, 5.646, -17.075], [-3.366, 5.646, -17.038], [-7.912, 5.633, -17.049], [-6.112, 2.729, -17.024], [-7.907, 2.737, -17.014], [-6.117, 5.642, -17.023], [-1.577, 2.738, -16.998], [-3.335, 2.735, -16.994], [-4.742, 1.284, -16.236], [-4.731, 4.182, -16.227], [-0.175, 1.304, -16.204], [-0.184, 4.193, -16.134], [-2.398, 5.693, -15.23], [-7.048, 5.664, -15.156], [-7.017, 2.802, -15.148], [-2.412, 2.749, -14.863], [-0.122, 5.678, -14.455], [-0.426, 3.04, -14.177], [-4.67, 2.351, -14.014], [-2.771, 4.326, -13.7], [-6.373, 4.439, -13.516], [-7.69, 1.277, -13.074], [-0.203, 0.162, -13.105], [-1.905, 1.229, -12.994], [-8.934, 2.923, -12.976], [-2.945, 5.36, -12.921], [-5.978, 3.248, -12.897], [-6.392, 5.621, -12.891], [-7.612, 1.591, -11.179], [-1.637, 1.562, -11.141], [-4.521, 1.754, -11.084], [-9.099, 3.037, -10.872], [-1.544, 4.146, -10.895], [-6.003, 3.085, -10.806], [-7.586, 4.192, -10.855], [-4.506, 4.296, -10.86], [-3.09, 3.031, -10.637], [-4.548, 0.162, -10.085], [-7.585, 0.041, -10.047], [-1.535, -0.01, -10.029], [-0.005, 0.098, -9.052], [-6.066, 0.135, -9.045], [-3.042, 0.114, -9.017], [-0.014, 2.834, -8.949], [-6.064, 2.876, -8.905], [-3.036, 2.871, -8.797], [-7.605, 2.93, -7.895], [-1.48, 2.926, -7.817], [-4.584, 2.942, -7.795], [-6.084, -0.035, -7.063], [-9.108, -0.037, -7.053], [-3.04, 5.762, -7.051], [-7.6, 4.559, -7.071], [-1.504, 4.566, -7.035], [-4.568, 4.572, -7.002], [-7.602, 1.356, -6.907], [-1.504, 1.34, -6.879], [-4.567, 1.344, -6.875], [-3.034, 0.15, -5.071], [0.01, 0.149, -5.07], [-6.09, 0.15, -5.074], [-3.038, 2.77, -4.931], [0.0, 2.77, -4.931], [-6.076, 2.77, -4.931], [-1.519, 1.561, -4.864], [-7.596, 1.561, -4.864], [-4.557, 1.561, -4.864], [-3.038, 4.38, -4.054], [0.0, 4.38, -4.054], [-6.076, 4.38, -4.054], [-1.519, 4.423, -3.02], [-7.596, 4.423, -3.02], [-4.557, 4.423, -3.02], [-1.519, 1.426, -2.931], [-7.596, 1.426, -2.931], [-4.557, 1.426, -2.931], [0.0, 1.469, -1.897], [-6.076, 1.469, -1.897], [-3.038, 1.469, -1.897], [-1.519, 4.288, -1.087], [-7.596, 4.288, -1.087], [-4.557, 4.288, -1.087], [0.0, 3.079, -1.02], [-6.076, 3.079, -1.02], [-3.038, 3.079, -1.02], [0.0, 5.69, -0.913], [-6.076, 5.69, -0.913], [-3.038, 5.69, -0.913], [-1.519, 4.504, 0.913], [-7.596, 4.504, 0.913], [-4.557, 4.504, 0.913], [-1.519, 1.308, 1.02], [-7.596, 1.308, 1.02], [-4.557, 1.308, 1.02], [0.0, 0.099, 1.087], [-6.076, 0.099, 1.087], [-3.038, 0.099, 1.087], [-1.519, 2.918, 1.897], [-7.596, 2.918, 1.897], [-4.557, 2.918, 1.897], [0.0, 2.961, 2.931], [-6.076, 2.961, 2.931], [-3.038, 2.961, 2.931], [0.0, 5.772, 3.02], [-6.076, 5.772, 3.02], [-3.038, 5.772, 3.02], [-7.596, 0.006, 4.054], [-4.557, 0.006, 4.054], [-1.519, 0.006, 4.054], [0.0, 2.826, 4.864], [-6.076, 2.826, 4.864], [-3.038, 2.826, 4.864], [-7.596, 1.616, 4.931], [-4.557, 1.616, 4.931], [-1.519, 1.616, 4.931], [-7.596, 4.234, 5.052], [-4.548, 4.235, 5.059], [-1.528, 4.235, 5.059], [-0.01, 3.052, 6.889], [-6.067, 3.052, 6.888], [-3.038, 3.055, 6.929], [-6.052, 5.591, 7.055], [-0.027, 5.592, 7.057], [-7.597, 4.427, 7.007], [-3.039, 5.653, 7.082], [-4.512, 4.429, 7.041], [-1.566, 4.429, 7.041], [-5.972, 1.446, 7.822], [-0.103, 1.446, 7.824], [-3.038, 1.465, 8.038], [-7.595, 1.452, 8.8], [-4.59, 1.542, 8.953], [-1.485, 1.544, 8.954], [-7.597, 4.288, 8.988], [-4.478, 4.371, 9.236], [-1.6, 4.372, 9.24], [-6.091, 4.32, 9.988], [-9.102, 4.324, 9.991], [-3.04, 4.321, 10.317], [-7.594, 1.426, 10.599], [-6.334, 5.834, 11.093], [-8.851, 5.837, 11.096], [-6.332, 2.819, 11.1], [-8.848, 2.826, 11.105], [-3.039, 5.71, 11.688], [-3.039, 2.945, 11.69], [-5.914, 5.798, 12.397], [-0.155, 5.8, 12.4], [-5.915, 2.855, 12.403], [-0.153, 2.859, 12.407], [-2.073, 5.761, 12.782], [-2.073, 2.895, 12.786], [-4.001, 5.761, 12.784], [-4.002, 2.895, 12.788], [-0.846, 4.329, 13.692], [-5.228, 4.328, 13.694], [-0.86, 1.424, 13.709], [-5.214, 1.423, 13.711], [-3.035, 2.879, 14.87], [-3.035, 5.778, 14.866], [-7.594, 5.784, 14.858], [-7.594, 2.875, 14.858], [-8.966, 4.329, 15.655], [-6.221, 4.328, 15.656], [-8.97, 1.425, 15.656], [-6.217, 1.426, 15.656], [-4.404, 4.327, 15.727], [-1.665, 4.329, 15.727], [-1.673, 1.425, 15.733], [-4.396, 1.424, 15.732], [-2.123, 2.878, 16.812], [-6.676, 2.878, 16.753], [-2.12, 5.78, 16.805], [-6.676, 5.781, 16.751], [-8.51, 2.877, 16.754], [-3.948, 2.878, 16.813], [-8.51, 5.781, 16.753], [-3.95, 5.778, 16.804], [-0.742, 4.329, 17.663], [-5.326, 4.33, 17.667], [-0.743, 1.428, 17.666], [-5.326, 1.426, 17.663], [-7.597, 2.875, 18.847], [-3.034, 2.875, 18.871], [-7.597, 5.772, 18.842], [-3.034, 5.772, 18.853], [-8.968, 4.319, 19.752], [-4.392, 4.323, 19.742], [-8.952, 1.43, 19.735], [-4.392, 1.422, 19.73], [-1.662, 4.315, 19.757], [-6.237, 4.326, 19.737], [-1.671, 1.436, 19.738], [-6.24, 1.421, 19.721]]}, "structure_relaxed_in_r2scan": {"lattice_angstrom": [[0.0, 5.808, 0.0], [-9.115, 0.0, 0.0], [-0.6, 0.134, 37.813]], "species": ["B", "B", "B", "B", "B", "B", "B", "B", "Ru", "Ru", "Ru", "Ru", "Ru", "Ru", "Ru", "Ru", "B", "B", "Ga", "B", "B", "Ga", "O", "Ga", "O", "O", "O", "O", "O", "O", "O", "Ga", "O", "Ga", "O", "O", "Ga", "Ga", "Ga", "Ga", "O", "O", "O", "O", "O", "O", "Ga", "Ga", "Ga", "Ga", "Ga", "Ga", "O", "O", "O", "O", "O", "O", "O", "O", "O", "O", "O", "O", "Ga", "Ga", "Ga", "Ga", "Ga", "Ga", "O", "O", "O", "O", "O", "O", "Ga", "Ga", "Ga", "Ga", "Ga", "Ga", "O", "O", "O", "O", "O", "O", "O", "O", "O", "O", "O", "O", "Ga", "Ga", "Ga", "Ga", "Ga", "Ga", "O", "O", "O", "O", "O", "O", "Ga", "Ga", "Ga", "Ga", "Ga", "Ga", "O", "O", "O", "O", "O", "O", "O", "O", "O", "O", "O", "Ga", "O", "Ga", "Ga", "Ga", "Ga", "Ga", "O", "O", "O", "O", "O", "O", "Ga", "Ga", "Ga", "Ga", "O", "O", "O", "O", "O", "O", "B", "B", "B", "B", "B", "B", "B", "B", "Ru", "Ru", "Ru", "Ru", "Ru", "Ru", "Ru", "Ru", "B", "B", "B", "B", "B", "B", "B", "B", "B", "B", "B", "B", "B", "B", "B", "B", "Ru", "Ru", "Ru", "Ru", "Ru", "Ru", "Ru", "Ru", "B", "B", "B", "B", "B", "B", "B", "B"], "cartesian_positions_angstrom": [[-1.543, 5.654, -17.002], [-3.368, 5.655, -17.016], [-7.897, 5.64, -16.982], [-6.101, 2.734, -17.0], [-7.905, 2.745, -16.958], [-6.092, 5.642, -16.988], [-1.547, 2.739, -16.95], [-3.299, 2.747, -16.967], [-4.728, 1.315, -16.223], [-4.723, 4.155, -16.192], [-0.156, 1.295, -16.167], [-0.167, 4.206, -16.097], [-2.46, 5.689, -15.183], [-6.994, 5.684, -15.087], [-6.961, 2.82, -15.099], [-2.395, 2.774, -14.831], [-0.074, 5.661, -14.444], [-0.431, 3.09, -14.152], [-4.654, 2.402, -14.019], [-2.791, 4.312, -13.637], [-6.333, 4.437, -13.456], [-7.697, 1.315, -13.08], [-0.186, 0.163, -13.083], [-1.878, 1.224, -13.013], [-8.95, 2.919, -12.926], [-2.907, 5.355, -12.854], [-5.992, 3.241, -12.814], [-6.444, 5.609, -12.829], [-7.615, 1.601, -11.13], [-1.633, 1.567, -11.108], [-4.527, 1.745, -10.995], [-9.105, 3.036, -10.894], [-1.543, 4.14, -10.826], [-6.016, 3.069, -10.803], [-7.597, 4.184, -10.774], [-4.508, 4.274, -10.797], [-3.081, 3.01, -10.644], [-4.55, 0.143, -10.063], [-7.591, 0.05, -10.044], [-1.538, -0.0, -10.027], [-0.01, 0.093, -9.022], [-6.074, 0.126, -9.013], [-3.039, 0.107, -8.984], [-0.016, 2.835, -8.927], [-6.068, 2.884, -8.876], [-3.036, 2.879, -8.78], [-7.611, 2.938, -7.894], [-1.482, 2.931, -7.821], [-4.582, 2.944, -7.799], [-6.085, -0.037, -7.063], [-9.11, -0.037, -7.056], [-3.038, 5.758, -7.049], [-7.603, 4.555, -7.025], [-1.504, 4.558, -6.989], [-4.569, 4.567, -6.968], [-7.603, 1.358, -6.882], [-1.506, 1.342, -6.857], [-4.566, 1.345, -6.855], [-3.036, 0.157, -5.045], [0.008, 0.157, -5.043], [-6.089, 0.158, -5.047], [-3.038, 2.77, -4.931], [0.0, 2.77, -4.931], [-6.076, 2.77, -4.931], [-1.519, 1.561, -4.864], [-7.596, 1.561, -4.864], [-4.557, 1.561, -4.864], [-3.038, 4.38, -4.054], [0.0, 4.38, -4.054], [-6.076, 4.38, -4.054], [-1.519, 4.423, -3.02], [-7.596, 4.423, -3.02], [-4.557, 4.423, -3.02], [-1.519, 1.426, -2.931], [-7.596, 1.426, -2.931], [-4.557, 1.426, -2.931], [0.0, 1.469, -1.897], [-6.076, 1.469, -1.897], [-3.038, 1.469, -1.897], [-1.519, 4.288, -1.087], [-7.596, 4.288, -1.087], [-4.557, 4.288, -1.087], [0.0, 3.079, -1.02], [-6.076, 3.079, -1.02], [-3.038, 3.079, -1.02], [0.0, 5.69, -0.913], [-6.076, 5.69, -0.913], [-3.038, 5.69, -0.913], [-1.519, 4.504, 0.913], [-7.596, 4.504, 0.913], [-4.557, 4.504, 0.913], [-1.519, 1.308, 1.02], [-7.596, 1.308, 1.02], [-4.557, 1.308, 1.02], [0.0, 0.099, 1.087], [-6.076, 0.099, 1.087], [-3.038, 0.099, 1.087], [-1.519, 2.918, 1.897], [-7.596, 2.918, 1.897], [-4.557, 2.918, 1.897], [0.0, 2.961, 2.931], [-6.076, 2.961, 2.931], [-3.038, 2.961, 2.931], [0.0, 5.772, 3.02], [-6.076, 5.772, 3.02], [-3.038, 5.772, 3.02], [-7.596, 0.006, 4.054], [-4.557, 0.006, 4.054], [-1.519, 0.006, 4.054], [0.0, 2.826, 4.864], [-6.076, 2.826, 4.864], [-3.038, 2.826, 4.864], [-7.596, 1.616, 4.931], [-4.557, 1.616, 4.931], [-1.519, 1.616, 4.931], [-7.596, 4.224, 5.02], [-4.551, 4.224, 5.026], [-1.525, 4.224, 5.026], [-0.009, 3.052, 6.858], [-6.067, 3.051, 6.858], [-3.038, 3.056, 6.891], [-6.052, 5.601, 6.99], [-0.024, 5.601, 6.99], [-7.595, 4.432, 7.0], [-3.038, 5.647, 7.023], [-4.516, 4.428, 7.055], [-1.56, 4.428, 7.055], [-5.988, 1.439, 7.812], [-0.088, 1.439, 7.812], [-3.038, 1.453, 7.997], [-7.596, 1.447, 8.77], [-4.583, 1.52, 8.904], [-1.493, 1.52, 8.904], [-7.596, 4.294, 8.935], [-4.481, 4.359, 9.17], [-1.594, 4.359, 9.171], [-6.094, 4.327, 9.962], [-9.096, 4.327, 9.963], [-3.038, 4.328, 10.274], [-7.595, 1.43, 10.594], [-6.324, 5.844, 11.028], [-8.866, 5.844, 11.029], [-6.324, 2.819, 11.036], [-8.865, 2.819, 11.038], [-3.038, 5.722, 11.639], [-3.037, 2.939, 11.64], [-5.87, 5.809, 12.344], [-0.206, 5.809, 12.346], [-5.871, 2.853, 12.35], [-0.204, 2.853, 12.352], [-2.034, 5.774, 12.71], [-2.034, 2.888, 12.713], [-4.041, 5.774, 12.71], [-4.04, 2.888, 12.713], [-0.841, 4.332, 13.646], [-5.235, 4.332, 13.644], [-0.846, 1.425, 13.67], [-5.23, 1.426, 13.668], [-3.037, 2.874, 14.826], [-3.037, 5.789, 14.824], [-7.598, 5.804, 14.841], [-7.597, 2.857, 14.841], [-8.98, 4.33, 15.636], [-6.214, 4.331, 15.632], [-8.992, 1.427, 15.647], [-6.202, 1.427, 15.644], [-4.415, 4.33, 15.686], [-1.661, 4.33, 15.689], [-1.667, 1.427, 15.701], [-4.408, 1.428, 15.698], [-2.116, 2.881, 16.777], [-6.675, 2.881, 16.742], [-2.113, 5.78, 16.773], [-6.675, 5.78, 16.741], [-8.517, 2.88, 16.742], [-3.959, 2.882, 16.78], [-8.519, 5.78, 16.74], [-3.964, 5.78, 16.772], [-0.753, 4.33, 17.661], [-5.325, 4.332, 17.657], [-0.75, 1.428, 17.663], [-5.326, 1.427, 17.656], [-7.605, 2.88, 18.833], [-3.031, 2.882, 18.851], [-7.604, 5.773, 18.832], [-3.029, 5.778, 18.83], [-8.964, 4.327, 19.734], [-4.393, 4.324, 19.711], [-8.954, 1.427, 19.72], [-4.392, 1.429, 19.694], [-1.673, 4.324, 19.731], [-6.239, 4.327, 19.71], [-1.677, 1.434, 19.718], [-6.246, 1.423, 19.692]]}}], "notes_on_the_results": {"notes": ["at electron barriers under 0.31 eV the Fermi level is inside r²SCAN's own conduction band, whose electrons may hold the barrier up", "the search could add or remove atoms at the chemical potentials given, as if from a reservoir, and the interface energy includes what that gained; had the two crystals been their only source, with pure elements left over, the same cells would give 2.14 J/m², or less if those elements reacted in turn", "the valence edge is the highest level on the k-mesh, without spin–orbit coupling, so the gap and the hole barrier may be a little over this method's converged values"]}, "run_times": ["structure search with the learned potential PET-MAD, 6 runs (136 to 276 atoms): 614 to 1,808 s each on 16 vCPUs (AMD EPYC, Intel Xeon).", "r²SCAN relaxation, 2 runs (148 to 194 atoms): 146 to 599 s each on 16 vCPUs (AMD EPYC, Intel Xeon).", "r²SCAN single point (148 atoms): 503 s on 16 vCPUs (AMD EPYC).", "r²SCAN single point (194 atoms): 361 s on 16 vCPUs (AMD EPYC)."]}